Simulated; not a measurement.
{"series": "On amorphous AlF₃, Al(CH₃)₂L hands one L to one Al atom, and leaves with one of the surface's halogen atoms", "what_changes": "the ligand L", "about": "These values are gathered from the members' own records, and the series may have further members that aren't given here. A pair of members is compared in the methods that have both. The methods disagree on it if two put it in opposite orders, each by more than any stated margin, and it's otherwise too close to tell if one is within that margin. Signs are counted likewise. A percentage is null where the mean size is within the margin. Agreement between methods doesn't show that they're right.", "quantities": [{"quantity": "the barrier from the lowest earlier minimum on the surface to the saddle, in eV", "methods_and_checks": ["A model of a step in thermal atomic layer etching. Materials and reagents are varied systematically, so this pair needn't be a known or workable etch. A star marks what is bound to the surface. Each gas is the one written molecule, though some would condense or form dimers, as those of Al and Ga do strongly. Plane-wave PAW DFT on slabs in the DFT code, with no zero-point terms. A learned potential proposed the structures, r²SCAN+rVV10 converged them, and any other method is a single point on those. This sort missed our check against the temperatures at which chlorosilanes begin to exchange Cl for F on fluoride powders, which tests only an order. Over 14 cases, the path's highest point over the free reagent in r²SCAN+rVV10 put 16 of 22 like pairs (73%) in the measured order, where the mark was 75% and chance gives 50%. No other reagent or sort of surface was tested. Si(CH₃)₄, which doesn't react, lay above SiCl₄ on 5 of the 5 fluorides that have both values, where the mark was 5 of 6. No single step's measured barrier was found. RPBE has no dispersion term, so can put a state that dispersion binds, as it does a large adsorbed molecule, far too high. The methods' agreement is therefore also counted without it. A search with twice the effort and another seed led DFT to a highest saddle or a product over 0.1 eV lower in 8 of 28 repeated cases (by up to 1.19 eV), and to another sort of outcome in 3. On bare oxides alone, it found a lower one in 4 of 7. "], "members": [{"member": "CH₃", "note": "F* + Al(CH₃)₃ → CH₃* + AlF(CH₃)₂. Al goes to a terminal F of the same Al atom. The Al–F bond is already made at the path's start, and its forming may have a barrier. In r²SCAN+rVV10 this path's own products lie 0.5 eV above the saddle. Its own record lists a doubt.", "r²SCAN+rVV10": 0.16, "HSE06-D3(BJ)": 0.17, "rev-vdW-DF2": 0.1, "RPBE": 0.2, "ωB97M-V": 0.09}, {"member": "Cl", "note": "F* + AlCl(CH₃)₂ → Cl* + AlF(CH₃)₂. Al goes to a terminal F of the same Al atom. The Al–F bond is already made at the path's start, and its forming may have a barrier. In r²SCAN+rVV10 this path's own products lie 1.2 eV above the saddle. No path was converged up to one of its minima, so a higher saddle may lie there. Its own record lists a doubt. It counts from the gas bound at another site.", "r²SCAN+rVV10": 0.99, "HSE06-D3(BJ)": 1.05, "rev-vdW-DF2": 0.92, "RPBE": 0.86, "ωB97M-V": 0.94}, {"member": "H", "note": "F* + AlH(CH₃)₂ → H* + AlF(CH₃)₂. Al goes to a terminal F of the same Al atom. The Al–F bond is already made at the path's start, and its forming may have a barrier. In r²SCAN+rVV10 this path's own products lie 0.9 eV above the saddle. No path was converged up to one of its minima, so a higher saddle may lie there. Its own record lists a doubt. It counts from the gas bound at another site.", "r²SCAN+rVV10": 0.97, "HSE06-D3(BJ)": 0.98, "rev-vdW-DF2": 0.84, "RPBE": 0.74, "ωB97M-V": 0.87}], "agreement": {"margin": 0.03, "all methods but RPBE": {"on_each_member's_sign": {"agree": 3, "disagree": 0}, "on_each_pair's_order": {"agree": 2, "disagree": 0, "too_close_to_tell": 1}}, "all methods": {"on_each_member's_sign": {"agree": 3, "disagree": 0}, "on_each_pair's_order": {"agree": 2, "disagree": 0, "too_close_to_tell": 1}}, "HSE06-D3(BJ) against r²SCAN+rVV10": {"on_each_member's_sign": {"agree": 3, "disagree": 0}, "on_each_pair's_order": {"agree": 2, "disagree": 0, "too_close_to_tell": 1}, "mean_difference": 0.0267, "mean_absolute_difference_as_percent_of_the_mean_size": 3.8, "mean_absolute_difference_in_changes_between_members_as_percent_of_their_mean_size": 6.0}, "rev-vdW-DF2 against r²SCAN+rVV10": {"on_each_member's_sign": {"agree": 3, "disagree": 0}, "on_each_pair's_order": {"agree": 2, "disagree": 0, "too_close_to_tell": 1}, "mean_difference": -0.0867, "mean_absolute_difference_as_percent_of_the_mean_size": 12.3, "mean_absolute_difference_in_changes_between_members_as_percent_of_their_mean_size": 8.4}, "ωB97M-V against r²SCAN+rVV10": {"on_each_member's_sign": {"agree": 3, "disagree": 0}, "on_each_pair's_order": {"agree": 2, "disagree": 0, "too_close_to_tell": 1}, "mean_difference": -0.0733, "mean_absolute_difference_as_percent_of_the_mean_size": 10.4, "mean_absolute_difference_in_changes_between_members_as_percent_of_their_mean_size": 6.0}, "RPBE against r²SCAN+rVV10": {"on_each_member's_sign": {"agree": 3, "disagree": 0}, "on_each_pair's_order": {"agree": 2, "disagree": 0, "too_close_to_tell": 1}, "mean_difference": -0.107, "mean_absolute_difference_as_percent_of_the_mean_size": 18.9, "mean_absolute_difference_in_changes_between_members_as_percent_of_their_mean_size": 32.5}}}, {"quantity": "the largest rise on the whole way from the reactants to the products, any desorption included, in eV", "methods_and_checks": ["A model of a step in thermal atomic layer etching. Materials and reagents are varied systematically, so this pair needn't be a known or workable etch. A star marks what is bound to the surface. Each gas is the one written molecule, though some would condense or form dimers, as those of Al and Ga do strongly. Plane-wave PAW DFT on slabs in the DFT code, with no zero-point terms. A learned potential proposed the structures, r²SCAN+rVV10 converged them, and any other method is a single point on those. This sort missed our check against the temperatures at which chlorosilanes begin to exchange Cl for F on fluoride powders, which tests only an order. Over 14 cases, the path's highest point over the free reagent in r²SCAN+rVV10 put 16 of 22 like pairs (73%) in the measured order, where the mark was 75% and chance gives 50%. No other reagent or sort of surface was tested. Si(CH₃)₄, which doesn't react, lay above SiCl₄ on 5 of the 5 fluorides that have both values, where the mark was 5 of 6. No single step's measured barrier was found. RPBE has no dispersion term, so can put a state that dispersion binds, as it does a large adsorbed molecule, far too high. The methods' agreement is therefore also counted without it. A search with twice the effort and another seed led DFT to a highest saddle or a product over 0.1 eV lower in 8 of 28 repeated cases (by up to 1.19 eV), and to another sort of outcome in 3. On bare oxides alone, it found a lower one in 4 of 7. "], "members": [{"member": "CH₃", "note": "F* + Al(CH₃)₃ → CH₃* + AlF(CH₃)₂. Al goes to a terminal F of the same Al atom. The Al–F bond is already made at the path's start, and its forming may have a barrier. In r²SCAN+rVV10 this path's own products lie 0.5 eV above the saddle. In r²SCAN+rVV10 it is the leaving molecule's desorption (with any later settling of the surface), after the exchange, from the most strongly bound state that a separate search found, into which no path was calculated. Along the path alone it's 1.30 eV. Its own record lists a doubt.", "r²SCAN+rVV10": 2.36, "HSE06-D3(BJ)": 2.21, "rev-vdW-DF2": 2.01, "RPBE": 1.13, "ωB97M-V": 2.28}, {"member": "Cl", "note": "F* + AlCl(CH₃)₂ → Cl* + AlF(CH₃)₂. Al goes to a terminal F of the same Al atom. The Al–F bond is already made at the path's start, and its forming may have a barrier. In r²SCAN+rVV10 this path's own products lie 1.2 eV above the saddle. No path was converged up to one of its minima, so a higher saddle may lie there. Its own record lists a doubt. It counts from the gas bound at another site.", "r²SCAN+rVV10": 2.22, "HSE06-D3(BJ)": 2.14, "rev-vdW-DF2": 1.93, "RPBE": 1.13, "ωB97M-V": 2.14}, {"member": "H", "note": "F* + AlH(CH₃)₂ → H* + AlF(CH₃)₂. Al goes to a terminal F of the same Al atom. The Al–F bond is already made at the path's start, and its forming may have a barrier. In r²SCAN+rVV10 this path's own products lie 0.9 eV above the saddle. No path was converged up to one of its minima, so a higher saddle may lie there. In r²SCAN+rVV10 it is the leaving molecule's desorption (with any later settling of the surface), after the exchange, from the most strongly bound state that a separate search found, into which no path was calculated. Along the path alone it's 1.86 eV. Its own record lists a doubt.", "r²SCAN+rVV10": 2.07, "HSE06-D3(BJ)": 2.06, "rev-vdW-DF2": 1.85, "RPBE": 1.28, "ωB97M-V": 2.01}], "agreement": {"margin": 0.03, "all methods but RPBE": {"on_each_member's_sign": {"agree": 3, "disagree": 0}, "on_each_pair's_order": {"agree": 3, "disagree": 0}}, "all methods": {"on_each_member's_sign": {"agree": 3, "disagree": 0}, "on_each_pair's_order": {"agree": 0, "disagree": 2, "too_close_to_tell": 1}}, "HSE06-D3(BJ) against r²SCAN+rVV10": {"on_each_member's_sign": {"agree": 3, "disagree": 0}, "on_each_pair's_order": {"agree": 3, "disagree": 0}, "mean_difference": -0.08, "mean_absolute_difference_as_percent_of_the_mean_size": 3.6, "mean_absolute_difference_in_changes_between_members_as_percent_of_their_mean_size": 48.3}, "rev-vdW-DF2 against r²SCAN+rVV10": {"on_each_member's_sign": {"agree": 3, "disagree": 0}, "on_each_pair's_order": {"agree": 3, "disagree": 0}, "mean_difference": -0.287, "mean_absolute_difference_as_percent_of_the_mean_size": 12.9, "mean_absolute_difference_in_changes_between_members_as_percent_of_their_mean_size": 44.8}, "ωB97M-V against r²SCAN+rVV10": {"on_each_member's_sign": {"agree": 3, "disagree": 0}, "on_each_pair's_order": {"agree": 3, "disagree": 0}, "mean_difference": -0.0733, "mean_absolute_difference_as_percent_of_the_mean_size": 3.3, "mean_absolute_difference_in_changes_between_members_as_percent_of_their_mean_size": 6.9}, "RPBE against r²SCAN+rVV10": {"on_each_member's_sign": {"agree": 3, "disagree": 0}, "on_each_pair's_order": {"agree": 0, "disagree": 2, "too_close_to_tell": 1}, "mean_difference": -1.04, "mean_absolute_difference_as_percent_of_the_mean_size": 46.8, "mean_absolute_difference_in_changes_between_members_as_percent_of_their_mean_size": 151.7}}}, {"quantity": "the saddle's energy from the gas, in eV", "methods_and_checks": ["A model of a step in thermal atomic layer etching. Materials and reagents are varied systematically, so this pair needn't be a known or workable etch. A star marks what is bound to the surface. Each gas is the one written molecule, though some would condense or form dimers, as those of Al and Ga do strongly. Plane-wave PAW DFT on slabs in the DFT code, with no zero-point terms. A learned potential proposed the structures, r²SCAN+rVV10 converged them, and any other method is a single point on those. This sort missed our check against the temperatures at which chlorosilanes begin to exchange Cl for F on fluoride powders, which tests only an order. Over 14 cases, the path's highest point over the free reagent in r²SCAN+rVV10 put 16 of 22 like pairs (73%) in the measured order, where the mark was 75% and chance gives 50%. No other reagent or sort of surface was tested. Si(CH₃)₄, which doesn't react, lay above SiCl₄ on 5 of the 5 fluorides that have both values, where the mark was 5 of 6. No single step's measured barrier was found. RPBE has no dispersion term, so can put a state that dispersion binds, as it does a large adsorbed molecule, far too high. The methods' agreement is therefore also counted without it. A search with twice the effort and another seed led DFT to a highest saddle or a product over 0.1 eV lower in 8 of 28 repeated cases (by up to 1.19 eV), and to another sort of outcome in 3. On bare oxides alone, it found a lower one in 4 of 7. "], "members": [{"member": "CH₃", "note": "F* + Al(CH₃)₃ → CH₃* + AlF(CH₃)₂. Al goes to a terminal F of the same Al atom. The Al–F bond is already made at the path's start, and its forming may have a barrier. In r²SCAN+rVV10 this path's own products lie 0.5 eV above the saddle. Its own record lists a doubt.", "r²SCAN+rVV10": -0.72, "HSE06-D3(BJ)": -0.65, "rev-vdW-DF2": -0.53, "RPBE": 0.02, "ωB97M-V": -0.68}, {"member": "Cl", "note": "F* + AlCl(CH₃)₂ → Cl* + AlF(CH₃)₂. Al goes to a terminal F of the same Al atom. The Al–F bond is already made at the path's start, and its forming may have a barrier. In r²SCAN+rVV10 this path's own products lie 1.2 eV above the saddle. No path was converged up to one of its minima, so a higher saddle may lie there. Its own record lists a doubt.", "r²SCAN+rVV10": -1.12, "HSE06-D3(BJ)": -1.0, "rev-vdW-DF2": -0.92, "RPBE": -0.15, "ωB97M-V": -1.13}, {"member": "H", "note": "F* + AlH(CH₃)₂ → H* + AlF(CH₃)₂. Al goes to a terminal F of the same Al atom. The Al–F bond is already made at the path's start, and its forming may have a barrier. In r²SCAN+rVV10 this path's own products lie 0.9 eV above the saddle. No path was converged up to one of its minima, so a higher saddle may lie there. Its own record lists a doubt.", "r²SCAN+rVV10": -1.03, "HSE06-D3(BJ)": -0.93, "rev-vdW-DF2": -0.9, "RPBE": -0.29, "ωB97M-V": -1.03}], "agreement": {"margin": 0.03, "all methods but RPBE": {"on_each_member's_sign": {"agree": 3, "disagree": 0}, "on_each_pair's_order": {"agree": 2, "disagree": 0, "too_close_to_tell": 1}}, "all methods": {"on_each_member's_sign": {"agree": 2, "disagree": 0, "too_close_to_tell": 1}, "on_each_pair's_order": {"agree": 2, "disagree": 1}}, "HSE06-D3(BJ) against r²SCAN+rVV10": {"on_each_member's_sign": {"agree": 3, "disagree": 0}, "on_each_pair's_order": {"agree": 3, "disagree": 0}, "mean_difference": 0.0967, "mean_absolute_difference_as_percent_of_the_mean_size": 10.1, "mean_absolute_difference_in_changes_between_members_as_percent_of_their_mean_size": 12.5}, "rev-vdW-DF2 against r²SCAN+rVV10": {"on_each_member's_sign": {"agree": 3, "disagree": 0}, "on_each_pair's_order": {"agree": 2, "disagree": 0, "too_close_to_tell": 1}, "mean_difference": 0.173, "mean_absolute_difference_as_percent_of_the_mean_size": 18.1, "mean_absolute_difference_in_changes_between_members_as_percent_of_their_mean_size": 17.5}, "ωB97M-V against r²SCAN+rVV10": {"on_each_member's_sign": {"agree": 3, "disagree": 0}, "on_each_pair's_order": {"agree": 3, "disagree": 0}, "mean_difference": 0.01, "mean_absolute_difference_as_percent_of_the_mean_size": 1.7, "mean_absolute_difference_in_changes_between_members_as_percent_of_their_mean_size": 12.5}, "RPBE against r²SCAN+rVV10": {"on_each_member's_sign": {"agree": 2, "disagree": 0, "too_close_to_tell": 1}, "on_each_pair's_order": {"agree": 2, "disagree": 1}, "mean_difference": 0.817, "mean_absolute_difference_as_percent_of_the_mean_size": 85.4, "mean_absolute_difference_in_changes_between_members_as_percent_of_their_mean_size": 57.5}}}, {"quantity": "the adsorption energy, in eV", "methods_and_checks": ["A model of a step in thermal atomic layer etching. Materials and reagents are varied systematically, so this pair needn't be a known or workable etch. A star marks what is bound to the surface. Each gas is the one written molecule, though some would condense or form dimers, as those of Al and Ga do strongly. Plane-wave PAW DFT on slabs in the DFT code, with no zero-point terms. A learned potential proposed the structures, r²SCAN+rVV10 converged them, and any other method is a single point on those. This sort missed our check against the temperatures at which chlorosilanes begin to exchange Cl for F on fluoride powders, which tests only an order. Over 14 cases, the path's highest point over the free reagent in r²SCAN+rVV10 put 16 of 22 like pairs (73%) in the measured order, where the mark was 75% and chance gives 50%. No other reagent or sort of surface was tested. Si(CH₃)₄, which doesn't react, lay above SiCl₄ on 5 of the 5 fluorides that have both values, where the mark was 5 of 6. No single step's measured barrier was found. RPBE has no dispersion term, so can put a state that dispersion binds, as it does a large adsorbed molecule, far too high. The methods' agreement is therefore also counted without it. A search with twice the effort and another seed led DFT to a highest saddle or a product over 0.1 eV lower in 8 of 28 repeated cases (by up to 1.19 eV), and to another sort of outcome in 3. On bare oxides alone, it found a lower one in 4 of 7. "], "members": [{"member": "CH₃", "note": "F* + Al(CH₃)₃ → CH₃* + AlF(CH₃)₂. The gas is bound as an adduct, by its Al to the surface's F. Its own record lists a doubt.", "r²SCAN+rVV10": -1.15, "HSE06-D3(BJ)": -1.05, "rev-vdW-DF2": -0.94, "RPBE": -0.33, "ωB97M-V": -1.09}, {"member": "Cl", "note": "F* + AlCl(CH₃)₂ → Cl* + AlF(CH₃)₂. The gas is bound as an adduct, by its Al to the surface's F. Its own record lists a doubt.", "r²SCAN+rVV10": -2.11, "HSE06-D3(BJ)": -2.05, "rev-vdW-DF2": -1.84, "RPBE": -1.01, "ωB97M-V": -2.06}, {"member": "H", "note": "F* + AlH(CH₃)₂ → H* + AlF(CH₃)₂. The gas is bound as an adduct, by its Al to the surface's F. Its own record lists a doubt.", "r²SCAN+rVV10": -2.0, "HSE06-D3(BJ)": -1.92, "rev-vdW-DF2": -1.74, "RPBE": -1.03, "ωB97M-V": -1.9}], "agreement": {"margin": 0.03, "all methods but RPBE": {"on_each_member's_sign": {"agree": 3, "disagree": 0}, "on_each_pair's_order": {"agree": 3, "disagree": 0}}, "all methods": {"on_each_member's_sign": {"agree": 3, "disagree": 0}, "on_each_pair's_order": {"agree": 2, "disagree": 0, "too_close_to_tell": 1}}, "HSE06-D3(BJ) against r²SCAN+rVV10": {"on_each_member's_sign": {"agree": 3, "disagree": 0}, "on_each_pair's_order": {"agree": 3, "disagree": 0}, "mean_difference": 0.08, "mean_absolute_difference_as_percent_of_the_mean_size": 4.6, "mean_absolute_difference_in_changes_between_members_as_percent_of_their_mean_size": 4.2}, "rev-vdW-DF2 against r²SCAN+rVV10": {"on_each_member's_sign": {"agree": 3, "disagree": 0}, "on_each_pair's_order": {"agree": 3, "disagree": 0}, "mean_difference": 0.247, "mean_absolute_difference_as_percent_of_the_mean_size": 14.1, "mean_absolute_difference_in_changes_between_members_as_percent_of_their_mean_size": 6.2}, "ωB97M-V against r²SCAN+rVV10": {"on_each_member's_sign": {"agree": 3, "disagree": 0}, "on_each_pair's_order": {"agree": 3, "disagree": 0}, "mean_difference": 0.07, "mean_absolute_difference_as_percent_of_the_mean_size": 4.0, "mean_absolute_difference_in_changes_between_members_as_percent_of_their_mean_size": 5.2}, "RPBE against r²SCAN+rVV10": {"on_each_member's_sign": {"agree": 3, "disagree": 0}, "on_each_pair's_order": {"agree": 2, "disagree": 0, "too_close_to_tell": 1}, "mean_difference": 0.963, "mean_absolute_difference_as_percent_of_the_mean_size": 54.9, "mean_absolute_difference_in_changes_between_members_as_percent_of_their_mean_size": 29.2}}}, {"quantity": "the reaction energy, in eV", "methods_and_checks": ["A model of a step in thermal atomic layer etching. Materials and reagents are varied systematically, so this pair needn't be a known or workable etch. A star marks what is bound to the surface. Each gas is the one written molecule, though some would condense or form dimers, as those of Al and Ga do strongly. Plane-wave PAW DFT on slabs in the DFT code, with no zero-point terms. A learned potential proposed the structures, r²SCAN+rVV10 converged them, and any other method is a single point on those. This sort missed our check against the temperatures at which chlorosilanes begin to exchange Cl for F on fluoride powders, which tests only an order. Over 14 cases, the path's highest point over the free reagent in r²SCAN+rVV10 put 16 of 22 like pairs (73%) in the measured order, where the mark was 75% and chance gives 50%. No other reagent or sort of surface was tested. Si(CH₃)₄, which doesn't react, lay above SiCl₄ on 5 of the 5 fluorides that have both values, where the mark was 5 of 6. No single step's measured barrier was found. RPBE has no dispersion term, so can put a state that dispersion binds, as it does a large adsorbed molecule, far too high. The methods' agreement is therefore also counted without it. A search with twice the effort and another seed led DFT to a highest saddle or a product over 0.1 eV lower in 8 of 28 repeated cases (by up to 1.19 eV), and to another sort of outcome in 3. On bare oxides alone, it found a lower one in 4 of 7. "], "members": [{"member": "CH₃", "note": "F* + Al(CH₃)₃ → CH₃* + AlF(CH₃)₂. Its own record lists a doubt.", "r²SCAN+rVV10": -0.22, "HSE06-D3(BJ)": -0.24, "rev-vdW-DF2": -0.29, "RPBE": -0.25, "ωB97M-V": -0.26}, {"member": "Cl", "note": "F* + AlCl(CH₃)₂ → Cl* + AlF(CH₃)₂. Its own record lists a doubt.", "r²SCAN+rVV10": 0.11, "HSE06-D3(BJ)": 0.09, "rev-vdW-DF2": 0.08, "RPBE": 0.12, "ωB97M-V": 0.08}, {"member": "H", "note": "F* + AlH(CH₃)₂ → H* + AlF(CH₃)₂. Its own record lists a doubt.", "r²SCAN+rVV10": -0.14, "HSE06-D3(BJ)": -0.17, "rev-vdW-DF2": -0.22, "RPBE": -0.24, "ωB97M-V": -0.18}], "agreement": {"margin": 0.03, "all methods but RPBE": {"on_each_member's_sign": {"agree": 3, "disagree": 0}, "on_each_pair's_order": {"agree": 3, "disagree": 0}}, "all methods": {"on_each_member's_sign": {"agree": 3, "disagree": 0}, "on_each_pair's_order": {"agree": 2, "disagree": 0, "too_close_to_tell": 1}}, "HSE06-D3(BJ) against r²SCAN+rVV10": {"on_each_member's_sign": {"agree": 3, "disagree": 0}, "on_each_pair's_order": {"agree": 3, "disagree": 0}, "mean_difference": -0.0233, "mean_absolute_difference_as_percent_of_the_mean_size": 14.9, "mean_absolute_difference_in_changes_between_members_as_percent_of_their_mean_size": 3.0}, "rev-vdW-DF2 against r²SCAN+rVV10": {"on_each_member's_sign": {"agree": 3, "disagree": 0}, "on_each_pair's_order": {"agree": 3, "disagree": 0}, "mean_difference": -0.06, "mean_absolute_difference_as_percent_of_the_mean_size": 38.3, "mean_absolute_difference_in_changes_between_members_as_percent_of_their_mean_size": 15.2}, "ωB97M-V against r²SCAN+rVV10": {"on_each_member's_sign": {"agree": 3, "disagree": 0}, "on_each_pair's_order": {"agree": 3, "disagree": 0}, "mean_difference": -0.0367, "mean_absolute_difference_as_percent_of_the_mean_size": 23.4, "mean_absolute_difference_in_changes_between_members_as_percent_of_their_mean_size": 3.0}, "RPBE against r²SCAN+rVV10": {"on_each_member's_sign": {"agree": 3, "disagree": 0}, "on_each_pair's_order": {"agree": 2, "disagree": 0, "too_close_to_tell": 1}, "mean_difference": -0.04, "mean_absolute_difference_as_percent_of_the_mean_size": 29.8, "mean_absolute_difference_in_changes_between_members_as_percent_of_their_mean_size": 33.3}}}]}